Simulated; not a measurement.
{"formula": "Rb2TlCaCl5", "space_group": "P4/mmm", "property": "relaxed structure and formation energy", "method": {"name": "r²SCAN+rVV10", "program": "our DFT code"}, "notes": ["A learned potential took the relaxation's first steps, and DFT finished it. No distortion of lower symmetry was looked for, except any that an order of spins or orbitals brings, so the crystal may be unstable against one.", "The values with spin–orbit coupling rest on a further run, with no atom moved. All the others leave it out. In our tests on six compounds, our DFT code and VASP differed by 0.01 eV per atom on average in the coupling's effect on the formation energy.", "The hull is built from a list of measured and predicted phases of these elements, in the same method. Most of those were relaxed by a learned potential and then loosely by DFT, which in a few left the potential's cell as it was.", "Without spin–orbit coupling, which lowers free atoms of Tl, Pb, Bi and Po, the cohesive energy is too high.", "A label such as Cl1 counts that element's sites, in the structure's order.", "The formation energy is relative to bcc Rb, hcp Tl, fcc Ca and Cl₂ molecules.", "Our list of phases has no other structure of this formula, so none was compared.", "Without spin–orbit coupling, the gap in r²SCAN+rVV10 of a halide of Tl or Pb is typically about 10% too narrow.", "With spin–orbit coupling a gap in r²SCAN+rVV10 is usually too narrow, so it needn't be nearer the real one than the gap without."], "values": {"formation_energy_eV_per_atom": -2.177, "energy_above_hull_meV_per_atom": 73, "cohesive_energy_eV_per_atom": 3.6, "band_gap_eV": 3.86, "gap_is_direct": true, "least_direct_gap_eV": 3.86, "density_g_per_cm3": 3.22, "volume_Å3_per_atom": 33.97, "magnetic_order": "none", "formation_energy_with_spin_orbit_eV_per_atom": -2.156, "band_gap_with_spin_orbit_eV": 3.59, "least_direct_gap_with_spin_orbit_eV": 3.59, "dimensions_of_bonding": 3, "is_polar": false, "nearest_neighbours_Å": {"Ca–Cl": 2.58, "Tl–Cl": 3.03, "Rb–Cl": 3.27}, "neighbours": {"Rb": "9 Cl (1 at 3.27, 4 at 3.58 and 4 at 3.66 Å)", "Tl": "2 Cl at 3.03 Å (180° apart) [4 more Cl at 3.65 Å]", "Ca": "6 Cl (4 at 2.58 and 2 at 2.71 Å) [CaCl₆ octahedron]", "Cl1": "2 Rb at 3.27 Å (180° apart)", "Cl2": "2 Ca at 2.58 Å (180° apart) and 4 Rb at 3.58 Å", "Cl3": "1 Ca at 2.71 Å, 1 Tl at 3.03 Å and 4 Rb at 3.66 Å"}, "lowest_mixture_of_other_formulas": [{"formula": "Rb4CaCl6", "space_group": "R-3c", "share_of_atoms": 0.407, "formation_energy_eV_per_atom": -2.455, "structure_is_from": "Alexandria"}, {"formula": "RbCaCl3", "space_group": "Pnma", "share_of_atoms": 0.37, "formation_energy_eV_per_atom": -2.646, "structure_is_from": "Alexandria"}, {"formula": "TlCl", "space_group": "Pm-3m", "share_of_atoms": 0.222, "formation_energy_eV_per_atom": -1.214, "structure_is_from": "the Materials Project"}], "energy_above_that_mixture_meV_per_atom": 73}, "structure": {"cell": {"a": 5.16, "c": 11.482}, "sites": [["Rb", "2g", 0, 0, 0.2844], ["Tl", "1c", 0.5, 0.5, 0], ["Ca", "1d", 0.5, 0.5, 0.5], ["Cl", "1a", 0, 0, 0], ["Cl", "2e", 0, 0.5, 0.5], ["Cl", "2h", 0.5, 0.5, 0.2638]], "relaxed_in": "r²SCAN+rVV10", "before_relaxation": {"source": "a calculated one from the Alexandria database", "space_group": "P4/mmm", "cell": {"a": 5.278, "c": 11.648}, "sites": [["Rb", "2g", 0, 0, 0.282], ["Tl", "1c", 0.5, 0.5, 0], ["Ca", "1d", 0.5, 0.5, 0.5], ["Cl", "1a", 0, 0, 0], ["Cl", "2e", 0, 0.5, 0.5], ["Cl", "2h", 0.5, 0.5, 0.264]]}}, "notes_on_the_results": {"notes": ["Through its 6 Cl, Ca shares corners with 4 Ca (Ca–Cl–Ca 180°). That count leaves out Rb and Tl.", "No moments survive from a start with parallel spins.", "The band gap is direct, at R."], "on_the_method": {"known_error": "On compounds with a large volume per atom in our tests, it missed measured formation enthalpies by 0.06 eV per atom and volumes by 1.7% on average. Its competing phases and elements may have used any of our builds. Put on one zero, their energies agreed within 0.13 meV per atom in nine of ten, but about one magnetic run in fifty ended in another state."}}, "run_times": {"relaxation_and_ground_state": ["The learned potential PET-MAD, first guess at the structure, which DFT may not use (9 atoms): 10 s on 4 vCPUs (AMD EPYC).", "Our DFT code, r²SCAN+rVV10 single point, 2 runs (9 atoms): 10 s (18 k-points) and 16 s (32 k-points, spin-polarised) on 4 vCPUs (Intel Xeon).", "Our DFT code, r²SCAN+rVV10 relaxation (9 atoms, 32 k-points, 5 steps): 18 s on 4 vCPUs (Intel Xeon).", "Our DFT code, r²SCAN+rVV10 relaxation (9 atoms, 128 k-points, 2 steps): 5 s on 16 vCPUs (AMD EPYC).", "Our DFT code, r²SCAN+rVV10 single point with band energies, 3 runs (9 atoms, 32 k-points): from 14 s (bands at 8 k-points) to 24 s (bands at 43 k-points) on 4 vCPUs (Intel Xeon), summing to 55 s.", "Our DFT code, r²SCAN+rVV10+SOC single point with band energies, 2 runs (9 atoms, 18 k-points): 6 s (with a search for the band edges over many further k-points) and 7 s (bands at 8 k-points) on 16 vCPUs.", "Together these used 12 vCPU-minutes."]}}